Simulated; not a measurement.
{"formula": "Ca3MgZn3", "space_group": "C2/m", "property": "orbital make-up of the electronic states", "method": {"name": "r²SCAN, with Löwdin's projections of the states", "program": "our DFT code", "known_error": "In our tests on 61 crystals, our DFT code and VASP agreed within 0.05 eV on a centre and 1 point on a share nine times in ten, but another choice of orbitals often changes a share by 10 to 60% of itself, and typically moves a centre by 0.1 eV, or by 0.3 for an early metal's d and 0.7 for a metal's p."}, "notes": ["Our DFT code projects the states on free atoms' orbitals, made orthogonal by Löwdin's method, and our own script averages over energy, so counts and shares are approximate.", "A shell's centre is the mean energy of the middle 80% of its filled states, over all its element's atoms, and its marks are the means around their 10% and 90% points. Its count includes its share of the bonds, so a formally empty shell has one too.", "In our tests against measurement (in arXiv:1505.05245 and arXiv:2007.11150), r²SCAN put the d states of Zn and Cd 1.6 to 3.2 eV too high.", "Energies are from the Fermi level, and states are counted down to −17 eV. A shell may have gaps between its marks, so its centre is a mean and needn't be a level. Weight in a distant band can pull a mark far out, and the centre too.", "Densities of states are of both spins, and are converged to about 5%, except beside narrow peaks and in dips. Those at the Fermi level are averaged over about 0.1 eV, so beside a steep edge they take in its tail.", "The empty d shell of Ca is projected on for the shares, and not for the counts.", "The d shell of Ca is wide enough to take in part of the neighbours' states, so its weight at the Fermi level can be too high."], "caution": "Some of these results are doubtful; see the notes after them.", "values": {"filled_shells": {"Zn 3d": {"electrons_per_atom": 10.0, "centre_eV": -7.34, "lower_mark_eV": -7.6, "upper_mark_eV": -7.1}}, "states_at_the_fermi_level_per_eV_per_atom": 0.69, "mean_states_per_eV_per_atom_in_ranges_from_the_fermi_level": {"−1.5 to 0 eV": 0.5, "−0.3 to 0 eV": 0.64, "0 to 0.3 eV": 0.7, "0 to 1.5 eV": 0.71}, "shares_at_the_fermi_level_percent": {"Ca 3d": 45, "the rest": 55}, "states_at_the_fermi_level_per_eV_per_atom_of_its_element": {"Ca 3d": 0.72, "Zn 3d": 0.005}}, "structure": {"cell": {"a": 11.922, "b": 4.363, "c": 14.825, "beta": 110.48}, "sites": [["Ca", "4i", 0.0116, 0, 0.3722], ["Ca", "4i", 0.1105, 0, 0.9243], ["Ca", "4i", 0.2393, 0, 0.2263], ["Mg", "4i", 0.2604, 0, 0.5862], ["Zn", "4i", 0.3881, 0, 0.458], ["Zn", "4i", 0.406, 0, 0.924], ["Zn", "4i", 0.4606, 0, 0.7713]], "relaxed_in": "r²SCAN", "starting_structure": "a calculated one from the Alexandria database"}, "ground_state": {"method": "r²SCAN", "program": "our DFT code", "energy_above_hull_meV_per_atom": 23, "magnetic_order": "none"}, "notes_on_the_results": {"notes": ["Within 1.5 eV of the Fermi level the density of states, per eV and atom and averaged over about 0.1 eV, is highest (0.78) at +0.85 eV. Within 1.5 eV of the Fermi level it is lowest (0.31) at −1.35 eV.", "The rest of the states lies in shells that aren't named, such as most elements' outer s, or in no orbital, as between the atoms. At the Fermi level it is so large that the named shells are a poor description. Most metals' empty p shells aren't projected on, so their neighbours' counts and shares take in part of that weight."]}, "run_times": {"this_property": ["Our DFT code, r²SCAN single point with density of states, 2 runs (14 atoms, 9×9×9 k-mesh, 16×16×16 k-mesh for the density of states): 2.5 to 4.2 min each on 16 vCPUs (AMD EPYC).", "Of these, the runs added for the analysis of the shells (methods run: r²SCAN) used 40 vCPU-minutes.", "Of these, the runs added for the analysis of the Fermi level (methods run: r²SCAN) used 68 vCPU-minutes.", "A calculation may also rest on runs that weren't added for it."]}}